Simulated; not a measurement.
{"formula": "Li4NiRuO6", "space_group": "C2", "property": "magnetic ordering temperature, exchange couplings and magnons", "method": {"name": "r²SCAN linear response, with a classical Monte Carlo", "program": "The DFT code and UppASD 6.0.2"}, "notes": ["The spins are turned slightly, with all the electrons free to relax, and the energy is mapped on E = −Σ J e·e over pairs of unit vectors, so a positive J favours parallel spins.", "The magnons are from linear spin-wave theory without anisotropy.", "The response leaves out the U with which the crystal was relaxed.", "The Curie–Weiss temperature is much rougher than an ordering temperature, and can have the wrong sign where couplings compete.", "A coupling's neighbours are the number of such pairs that an atom of its first site has, on average.", "An element's sites are numbered as they come in the structure.", "The remaining notes are on the crystal's structure and ground state.", "r²SCAN+U can choose the wrong magnetic order, or give one to a crystal that really has none."], "caution": "The crystal's structure or ground state is in some doubt; see the notes after the results.", "structure": {"cell": {"a": 5.074, "b": 8.605, "c": 5.082, "beta": 110.71}, "sites": [["Li", "2a", 0, 0, 0], ["Li", "2a", 0, 0.3244, 0], ["Li", "2a", 0, 0.6466, 0], ["Li", "2b", 0, 0.1599, 0.5], ["Ni", "2b", 0, 0.4947, 0.5], ["Ru", "2b", 0, 0.8309, 0.5], ["O", "4c", 0.2219, 0.6589, 0.7314], ["O", "4c", 0.2495, 0.8374, 0.2816], ["O", "4c", 0.2419, 0.9841, 0.7426]], "relaxed_in": "r²SCAN+U (U = 2.4 eV on Ni)", "starting_structure": "a calculated one from the Open Quantum Materials Database"}, "values": {"neel_temperature_K": 125, "mean_field_temperature_K": 243, "curie_weiss_temperature_K": -16, "model_keeps_the_order": true, "magnon_bandwidth_meV": 124, "fastest_magnon_speed_km_per_s": 15, "slowest_magnon_speed_km_per_s": 5.3, "mean_spins_with_what_they_induce_μB": {"Ni": 1.04, "Ru": 2.84}, "chief_couplings": [{"pair": "Ni–Ru", "distance_Å": 2.9, "neighbours": 1, "spins": "opposed", "J_meV": -28.0}, {"pair": "Ni–Ru", "distance_Å": 2.9, "neighbours": 2, "spins": "parallel", "J_meV": 14.6}, {"pair": "Ru–Ru", "distance_Å": 4.99, "neighbours": 4, "spins": "opposed", "J_meV": -0.7}, {"pair": "Ru–Ru", "distance_Å": 5.08, "neighbours": 2, "spins": "parallel", "J_meV": 0.8}, {"pair": "Ru–Ru", "distance_Å": 5.08, "neighbours": 2, "spins": "opposed", "J_meV": -0.6}]}, "ground_state": {"method": "r²SCAN+U", "program": "dft", "energy_above_hull_meV_per_atom": 1, "magnetic_order": "antiferromagnetic"}, "notes_on_the_results": {"notes": ["In this calculation it is an insulator. The moments on O1 (0.14 μB) and O3 (0.27 μB) count as induced, and not as spins. Induced moments are by Hirshfeld's partitioning.", "All of one atom's couplings add up to: Ni +60.3, Ru +65.3 meV. In such a sum each counts as positive where it favours this order. The model fades them out between 7 and 14 Å, and each sum is of the faded ones, though the chief couplings are given whole. In the model, parallel spins lie 33 meV per spin above this order, with the structure held.", "In the model this order is stable against every small turn, so no spiral, canting or other order lies lower.", "The response is on a k-mesh of 147 points, with a smearing of 0.05 eV.", "Moments on 4d and 5d elements, here Ru, often shrink when they're turned far, which this model leaves out.", "With the same couplings, quantum spins that all had one S would have mean-field and Curie–Weiss temperatures (S + 1)/S times as large as these classical ones. But the model's moments differ in size, and if the real spins do too, no such factor holds.", "For Cr, Mn, Fe and Ni, r²SCAN's couplings are usually too strong (judging by Alaei et al., arXiv:2504.15764). Classical spins order too low, which partly hides that in the temperature.", "The remaining notes are on the crystal's structure and ground state.", "The crystal has moments on Ru, which has no U, and in our tests on such compounds the gap in r²SCAN+U was typically a third of HSE06's.", "The ground state leaves out spin–orbit coupling, which is strong on Ru, and can change or remove the moments, and with them the order and any gap."]}, "run_times": {"this_property": ["r²SCAN single point (24 atoms, 75 k-points, spin-polarised, light settings): 29 s on 16 vCPUs (Intel Xeon).", "r²SCAN single point with exchange couplings (24 atoms, 147 k-points, spin-polarised): 2.8 min on 16 vCPUs (Intel Xeon).", "UppASD, classical Heisenberg Monte Carlo temperature scan with the model's ground state and spin waves (4 spins and 434 couplings per cell, supercells of some thousands of spins): 1.8 min on 2 vCPUs (AMD EPYC).", "Together these used 56 vCPU-minutes."]}}